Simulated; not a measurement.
{"formula": "AgPuBr6", "space_group": "C2/m", "property": "magnetic ground state among collinear orders", "method": {"name": "r²SCAN+rVV10", "program": "dft", "known_error": "On compounds of Ce, Yb and the actinides in our tests, it told rightly whether a magnet has a net moment or is an antiferromagnet in 29 of 41, and gave moments to 30 of 43 that have no magnetic order."}, "notes": ["The moments are spins alone, and a site's is that within a sphere whose radius is about 0.4 of its atom's shortest bond.", "A label such as Br1 counts that element's sites, in the structure's order.", "The values with spin–orbit coupling rest on a further run, with no atom moved and the spins started along c. All the others leave it out. A small change in an actinide's spin doesn't show that the coupling matters little.", "A partly filled 5f shell has several states in r²SCAN, and a calculation can end in one that is up to 0.1 eV per atom above the lowest, with another gap and another ranking of the magnetic orders.", "The moments on plutonium are the spins alone, without the orbital moment, which opposes the spin and is usually as large or larger. The real moments on plutonium, and their order, may be quite different, or they may vanish. With five 5f electrons plutonium's real moment is about 1 μB at most, and with six it is zero, so a larger spin here doesn't mean a larger real moment.", "r²SCAN puts the filled 5f levels of plutonium too high and the empty ones too low, so the real gap may be much wider than r²SCAN's, as it was by 1.5 to 2 eV in our tests of three dioxides."], "caution": "Some of these results are doubtful; see the notes after them.", "structure": {"cell": {"a": 6.837, "b": 11.505, "c": 6.872, "beta": 113.26}, "sites": [["Ag", "2a", 0, 0, 0], ["Pu", "2d", 0, 0.5, 0.5], ["Br", "4i", 0.2663, 0, 0.7362], ["Br", "8j", 0.2356, 0.1696, 0.2401]], "relaxed_in": "r²SCAN+rVV10", "starting_structure": "a calculated one from the Alexandria database"}, "values": {"magnetic_order": "antiferromagnetic", "kind_of_order_is_decided_in_this_method": true, "net_moment_μB_per_formula_unit": 0.0, "site_moments_μB": {"Ag": [0.28, -0.28], "Pu": [4.02, -4.02], "Br1": [0.07, -0.07], "Br2": [0.16, -0.16]}, "with_spin_orbit": {"sizes_of_spin_moments_μB": {"Ag": 0.27, "Pu": 3.81, "Br": {"from": 0.06, "to": 0.15}}}, "without_it_on_the_same_k_points": {"sizes_of_spin_moments_μB": {"Ag": 0.28, "Pu": 4.02, "Br": {"from": 0.07, "to": 0.17}}}, "list_of_orders": [{"order": "the ground state's order (spins opposed in half of the Pu–Pu pairs at 6.69 Å, none at 6.84 Å and none at 6.87 Å)", "energy_meV_per_magnetic_atom": -1.6}, {"order": "parallel spins on Pu with Ag opposed", "energy_meV_per_magnetic_atom": 0}, {"order": "spins opposed in all of the Pu–Pu pairs at 6.69 Å, none at 6.84 Å and none at 6.87 Å", "energy_meV_per_magnetic_atom": 0.1}, {"order": "spins opposed in half of the Pu–Pu pairs at 6.69 Å, all at 6.84 Å and all at 6.87 Å", "energy_meV_per_magnetic_atom": 5.7}]}, "ground_state": {"method": "r²SCAN+rVV10", "program": "dft", "energy_above_hull_meV_per_atom": 30}, "notes_on_the_results": {"notes": ["By their coarse meshes of k-points, the list's energies can be several meV off.", "Spins are opposed in half of the Pu–Pu pairs at 6.69 Å and in none at 6.84 Å. The spins form (010) layers 5.8 Å apart, two up and two down. The pairs that Br bridges at over 140° are Ag–Br–Pu at 5.72 Å (180°), all opposed.", "This is the lowest state found from 11 collinear starts. The list's distances and energies, per Pu, are from rougher runs with fewer k-points, on the structure relaxed from parallel spins. With the full k-points, and relaxed only where that promised a gain, this state lies 1.4 meV per Pu below the state whose large Pu spins are parallel. Relaxing this order promised next to no gain, so its structure is the one to which the parallel start relaxed. The list leaves out further states, from +106 up.", "The ground state's band edges weren't searched for again with spin–orbit coupling, so its gap with that may be too wide.", "A run with spin–orbit coupling can settle in several states, so it was started both afresh and from the saved density of a run without the coupling. The start from the density gives the values with the coupling, since it ended 183 meV per Pu atom below the fresh start, which had a gap of 0.06 eV. These starts can't rule out a still lower state. Each run that read the density was on the DFT code, and its time includes a repeat of the run that saved it."]}}